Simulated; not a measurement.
{"material": "Cu₃Au(111) on Ta₂Si(101) (CuAl₂ structure)", "family": "metal films on silicides and a germanide", "design": {"metal": "Cu3Au(111)", "substrate": "Ta2Si(101)"}, "interface": "Cu₃Au(111) on Ta₂Si(101) (CuAl₂ structure)", "metal_structure": "L1₂", "model": "A clean film on a clean face, at 0 K. It is strained to a common cell with at least six of its atoms to a layer, and never to a smaller one or a multiple of that, even where the two lattices match, so it usually meets the face at many different sites. The work of adhesion is the work to part them, or twice the metal's surface energy if that is less. The contact angle follows from it by the Young–Dupré equation.", "method": "r²SCAN+rVV10 with PAW at 450 eV, in the DFT code. The learned potential PET-MAD searched for the face's reconstruction and the film's placing, and DFT relaxed the lowest that it found, with the ceramic's lower half held and the film's outer layers rigid. There is no dipole correction. Each material's crystal and surface energy, and an insulator's band edges, were calculated once beforehand, and aren't among this design's timed runs.", "check_against_measurements": {"summary": "No measurement of wetting was found for these crystals, so the values are unchecked. On insulating oxides and halides, the same method's changes were 0.73 J/m² off, against 0.84 for predicting none.", "properties": {}}, "warnings": ["The film is perfectly ordered, and none of its elements is let gather at a face. Its contact angle is only formal."], "caution": "Some of these results are doubtful; see the notes after them.", "work_of_adhesion_J_per_m2": 3.26, "work_to_part_J_per_m2": 3.63, "work_to_part_before_sides_relax_J_per_m2": 4.43, "work_to_part_by_PET_MAD_J_per_m2": 3.16, "given_back_as_sides_relax_J_per_m2": {"film": 0.72, "ceramic": 0.07}, "contact_angle_degrees": 0, "metal_surface_energy_J_per_m2": 1.63, "ceramic_surface_energy_mean_of_both_faces_J_per_m2": 3.06, "first_layer_above_highest_ceramic_atom_angstrom": 1.84, "first_layer_to_nearest_ceramic_atom": {"Au–Ta": {"least_angstrom": 2.83, "mean_angstrom": 2.85, "film_atoms": 4, "film_atoms_near_the_least": 4, "near_means_within_angstrom": 0.35}, "Au–Si": {"least_angstrom": 2.44, "mean_angstrom": 2.55, "film_atoms": 4, "film_atoms_near_the_least": 4, "near_means_within_angstrom": 0.35}, "Cu–Ta": {"least_angstrom": 2.52, "mean_angstrom": 2.65, "film_atoms": 12, "film_atoms_near_the_least": 12, "near_means_within_angstrom": 0.35}, "Cu–Si": {"least_angstrom": 2.31, "mean_angstrom": 2.67, "film_atoms": 12, "film_atoms_near_the_least": 7, "near_means_within_angstrom": 0.35}}, "in_the_top_angstrom_of_a_cell_of_the_bare_face": "1 Si and 2 Ta", "area_angstrom2": 97.9, "film_principal_strains": [0.0694, -0.0432], "angle_as_laid_between_film_shortest_in_plane_bond_and_face_shortest_repeat_degrees": 0.0, "k_mesh": [5, 2, 1], "crystals": ["Ta₂Si is indexed in I4/mcm, with a = 6.153 Å, c = 5.041 Å, as DFT relaxed it. It started from the Materials Project's entry mp-2783, which PET-MAD relaxed first.", "Cu₃Au is indexed in Pm-3m, with a = 3.716 Å, as DFT relaxed it. It started from the Crystallography Open Database's entry 9013496, which PET-MAD relaxed first."], "structure_relaxed_by_PET_MAD": {"cell_angstrom": [[5.028, 0.0, 0.0], [-0.025, 19.467, 0.0], [0.0, 0.0, 29.557]], "elements": ["Ta", "Ta", "Ta", "Ta", "Si", "Si", "Si", "Si", "Ta", "Ta", "Ta", "Ta", "Ta", "Ta", "Ta", "Ta", "Si", "Si", "Si", "Si", "Ta", "Ta", "Ta", "Ta", "Ta", "Ta", "Ta", "Ta", "Si", "Si", "Si", "Si", "Ta", "Ta", "Ta", "Ta", "Ta", "Ta", "Ta", "Ta", "Si", "Si", "Si", "Si", "Ta", "Ta", "Ta", "Ta", "Ta", "Ta", "Ta", "Ta", "Si", "Si", "Si", "Si", "Ta", "Ta", "Ta", "Ta", "Ta", "Ta", "Ta", "Ta", "Si", "Si", "Si", "Si", "Ta", "Ta", "Ta", "Ta", "Cu", "Cu", "Cu", "Cu", "Cu", "Cu", "Cu", "Cu", "Cu", "Cu", "Cu", "Cu", "Au", "Au", "Au", "Au", "Cu", "Cu", "Cu", "Cu", "Cu", "Cu", "Cu", "Cu", "Cu", "Cu", "Cu", "Cu", "Au", "Au", "Au", "Au", "Cu", "Cu", "Cu", "Cu", "Cu", "Cu", "Cu", "Cu", "Cu", "Cu", "Cu", "Cu", "Au", "Au", "Au", "Au", "Cu", "Cu", "Cu", "Cu", "Cu", "Cu", "Cu", "Cu", "Cu", "Cu", "Cu", "Cu", "Au", "Au", "Au", "Au"], "positions_angstrom": [[4.283, 3.185, 5.583], [3.02, 8.052, 5.583], [1.756, 12.919, 5.583], [0.493, 17.786, 5.583], [1.822, 2.457, 5.5], [0.559, 7.324, 5.5], [4.324, 12.191, 5.5], [3.06, 17.058, 5.5], [3.151, 0.211, 6.112], [1.888, 5.078, 6.112], [0.624, 9.945, 6.112], [4.389, 14.812, 6.112], [0.558, 0.839, 7.254], [4.323, 5.706, 7.254], [3.06, 10.573, 7.254], [1.796, 15.44, 7.254], [0.638, 3.444, 7.668], [4.403, 8.31, 7.668], [3.139, 13.177, 7.668], [1.876, 18.044, 7.668], [3.126, 2.754, 7.96], [1.862, 7.62, 7.96], [0.599, 12.487, 7.96], [4.364, 17.354, 7.96], [3.117, 0.24, 9.278], [1.854, 5.107, 9.278], [0.59, 9.974, 9.278], [4.355, 14.841, 9.278], [4.363, 4.405, 9.57], [3.1, 9.272, 9.57], [1.836, 14.139, 9.57], [0.573, 19.006, 9.57], [0.628, 2.134, 9.935], [4.392, 7.001, 9.935], [3.129, 11.867, 9.935], [1.866, 16.734, 9.935], [3.06, 2.755, 11.168], [1.799, 7.62, 11.18], [0.539, 12.481, 11.181], [4.307, 17.348, 11.178], [4.391, 0.495, 11.556], [3.122, 5.364, 11.562], [1.863, 10.224, 11.571], [0.608, 15.089, 11.565], [0.598, 4.644, 11.894], [4.366, 9.506, 11.903], [3.112, 14.37, 11.901], [1.845, 19.24, 11.89], [0.622, 2.174, 13.161], [4.39, 7.036, 13.166], [3.136, 11.898, 13.171], [1.893, 16.764, 13.163], [3.113, 1.449, 13.447], [1.844, 6.308, 13.468], [0.589, 11.165, 13.475], [4.377, 16.036, 13.466], [3.193, 4.057, 13.834], [1.939, 8.914, 13.856], [0.698, 13.773, 13.842], [4.462, 18.657, 13.832], [0.599, 4.695, 15.143], [4.383, 9.547, 15.162], [3.143, 14.41, 15.133], [1.868, 19.288, 15.091], [1.916, 2.386, 15.564], [0.622, 7.254, 15.623], [4.412, 12.105, 15.637], [3.227, 17.003, 15.59], [4.455, 1.685, 15.61], [3.195, 6.557, 15.622], [1.968, 11.416, 15.622], [0.726, 16.315, 15.614], [3.493, 1.106, 17.919], [2.31, 15.555, 17.636], [3.41, 10.728, 17.85], [1.725, 5.917, 17.642], [3.166, 4.03, 16.607], [-0.417, 18.622, 16.64], [3.161, 13.126, 17.618], [-0.605, 8.258, 17.634], [1.095, 0.952, 17.584], [4.692, 15.946, 17.933], [0.755, 11.111, 17.812], [4.34, 5.807, 17.882], [0.492, 3.425, 17.662], [2.11, 18.086, 17.641], [0.705, 13.749, 16.847], [1.962, 8.859, 16.904], [1.643, 2.259, 19.728], [3.7, 17.079, 19.826], [1.799, 12.114, 19.711], [3.725, 7.204, 19.829], [0.267, 4.719, 19.878], [2.602, -0.139, 19.86], [0.494, 14.333, 19.639], [2.565, 9.433, 19.737], [4.19, 2.414, 19.847], [1.246, 16.842, 19.748], [4.308, 12.133, 19.773], [1.222, 7.205, 19.658], [2.76, 4.681, 19.698], [0.096, -0.155, 19.706], [3.005, 14.522, 19.81], [0.068, 9.603, 19.771], [3.993, 3.804, 21.912], [1.46, 18.405, 21.912], [3.98, 13.538, 21.912], [1.472, 8.671, 21.912], [0.225, 1.371, 21.912], [2.72, 15.971, 21.912], [0.212, 11.104, 21.912], [2.733, 6.238, 21.912], [1.479, 3.804, 21.912], [3.974, 18.405, 21.912], [1.466, 13.538, 21.912], [3.986, 8.671, 21.912], [2.739, 1.371, 21.912], [0.206, 15.971, 21.912], [2.726, 11.104, 21.912], [0.218, 6.238, 21.912], [3.997, 0.56, 24.057], [1.464, 15.16, 24.057], [3.984, 10.293, 24.057], [1.477, 5.426, 24.057], [2.737, 2.993, 24.057], [0.204, 17.594, 24.057], [2.724, 12.727, 24.057], [0.216, 7.86, 24.057], [1.483, 0.56, 24.057], [3.978, 15.16, 24.057], [1.47, 10.293, 24.057], [3.991, 5.426, 24.057], [0.223, 2.993, 24.057], [2.718, 17.594, 24.057], [0.21, 12.727, 24.057], [2.73, 7.86, 24.057]]}, "structure_relaxed_by_DFT": {"cell_angstrom": [[5.028, 0.0, 0.0], [-0.025, 19.467, 0.0], [0.0, 0.0, 29.557]], "elements": ["Ta", "Ta", "Ta", "Ta", "Si", "Si", "Si", "Si", "Ta", "Ta", "Ta", "Ta", "Ta", "Ta", "Ta", "Ta", "Si", "Si", "Si", "Si", "Ta", "Ta", "Ta", "Ta", "Ta", "Ta", "Ta", "Ta", "Si", "Si", "Si", "Si", "Ta", "Ta", "Ta", "Ta", "Ta", "Ta", "Ta", "Ta", "Si", "Si", "Si", "Si", "Ta", "Ta", "Ta", "Ta", "Ta", "Ta", "Ta", "Ta", "Si", "Si", "Si", "Si", "Ta", "Ta", "Ta", "Ta", "Ta", "Ta", "Ta", "Ta", "Si", "Si", "Si", "Si", "Ta", "Ta", "Ta", "Ta", "Cu", "Cu", "Cu", "Cu", "Cu", "Cu", "Cu", "Cu", "Cu", "Cu", "Cu", "Cu", "Au", "Au", "Au", "Au", "Cu", "Cu", "Cu", "Cu", "Cu", "Cu", "Cu", "Cu", "Cu", "Cu", "Cu", "Cu", "Au", "Au", "Au", "Au", "Cu", "Cu", "Cu", "Cu", "Cu", "Cu", "Cu", "Cu", "Cu", "Cu", "Cu", "Cu", "Au", "Au", "Au", "Au", "Cu", "Cu", "Cu", "Cu", "Cu", "Cu", "Cu", "Cu", "Cu", "Cu", "Cu", "Cu", "Au", "Au", "Au", "Au"], "positions_angstrom": [[4.283, 3.185, 5.583], [3.02, 8.052, 5.583], [1.756, 12.919, 5.583], [0.493, 17.786, 5.583], [1.822, 2.457, 5.5], [0.559, 7.324, 5.5], [4.324, 12.191, 5.5], [3.06, 17.058, 5.5], [3.151, 0.211, 6.112], [1.888, 5.078, 6.112], [0.624, 9.945, 6.112], [4.389, 14.812, 6.112], [0.558, 0.839, 7.254], [4.323, 5.706, 7.254], [3.06, 10.573, 7.254], [1.796, 15.44, 7.254], [0.638, 3.444, 7.668], [4.403, 8.31, 7.668], [3.139, 13.177, 7.668], [1.876, 18.044, 7.668], [3.126, 2.754, 7.96], [1.862, 7.62, 7.96], [0.599, 12.487, 7.96], [4.364, 17.354, 7.96], [3.117, 0.24, 9.278], [1.854, 5.107, 9.278], [0.59, 9.974, 9.278], [4.355, 14.841, 9.278], [4.363, 4.405, 9.57], [3.1, 9.272, 9.57], [1.836, 14.139, 9.57], [0.573, 19.006, 9.57], [0.628, 2.134, 9.935], [4.392, 7.001, 9.935], [3.129, 11.867, 9.935], [1.866, 16.734, 9.935], [3.087, 2.761, 11.184], [1.826, 7.629, 11.201], [0.573, 12.485, 11.201], [4.338, 17.355, 11.19], [4.382, 0.498, 11.554], [3.11, 5.371, 11.56], [1.856, 10.228, 11.574], [0.604, 15.093, 11.564], [0.586, 4.671, 11.871], [4.361, 9.534, 11.875], [3.112, 14.399, 11.867], [1.836, 19.266, 11.863], [0.583, 2.156, 13.178], [4.348, 7.023, 13.187], [3.108, 11.889, 13.187], [1.864, 16.75, 13.184], [3.074, 1.46, 13.454], [1.8, 6.322, 13.477], [0.558, 11.182, 13.489], [4.349, 16.053, 13.468], [3.115, 4.06, 13.819], [1.871, 8.921, 13.858], [0.636, 13.78, 13.834], [4.403, 18.662, 13.817], [0.549, 4.702, 15.126], [4.348, 9.574, 15.158], [3.12, 14.43, 15.101], [1.839, 19.289, 15.075], [1.844, 2.387, 15.56], [0.567, 7.248, 15.624], [4.387, 12.117, 15.623], [3.184, 17.003, 15.584], [4.385, 1.681, 15.615], [3.137, 6.571, 15.616], [1.944, 11.38, 15.617], [0.684, 16.277, 15.608], [3.471, 1.043, 17.911], [2.344, 15.565, 17.567], [3.32, 10.724, 17.859], [1.643, 5.894, 17.596], [3.091, 4.051, 16.565], [-0.449, 18.612, 16.619], [3.176, 13.129, 17.56], [-0.652, 8.271, 17.589], [1.086, 0.97, 17.518], [4.713, 15.918, 17.942], [0.637, 11.098, 17.752], [4.274, 5.798, 17.832], [0.395, 3.422, 17.655], [2.085, 18.094, 17.627], [0.7, 13.725, 16.876], [1.899, 8.833, 16.944], [1.593, 2.231, 19.685], [3.721, 17.061, 19.792], [1.771, 12.082, 19.625], [3.774, 7.161, 19.787], [0.233, 4.724, 19.832], [2.603, -0.185, 19.84], [0.483, 14.3, 19.624], [2.584, 9.377, 19.721], [4.136, 2.388, 19.799], [1.275, 16.817, 19.713], [4.274, 12.111, 19.739], [1.275, 7.193, 19.629], [2.722, 4.654, 19.632], [0.101, -0.165, 19.639], [2.995, 14.512, 19.75], [0.081, 9.579, 19.717], [3.979, 3.799, 21.847], [1.446, 18.4, 21.847], [3.967, 13.533, 21.847], [1.459, 8.666, 21.847], [0.211, 1.366, 21.847], [2.707, 15.966, 21.847], [0.199, 11.099, 21.847], [2.719, 6.233, 21.847], [1.465, 3.799, 21.847], [3.96, 18.4, 21.847], [1.453, 13.533, 21.847], [3.973, 8.666, 21.847], [2.725, 1.366, 21.847], [0.192, 15.966, 21.847], [2.713, 11.099, 21.847], [0.205, 6.233, 21.847], [3.983, 0.555, 23.993], [1.45, 15.155, 23.993], [3.971, 10.288, 23.993], [1.463, 5.421, 23.993], [2.723, 2.988, 23.993], [0.19, 17.589, 23.993], [2.711, 12.722, 23.993], [0.203, 7.855, 23.993], [1.469, 0.555, 23.993], [3.965, 15.155, 23.993], [1.457, 10.288, 23.993], [3.977, 5.421, 23.993], [0.209, 2.988, 23.993], [2.704, 17.589, 23.993], [0.197, 12.722, 23.993], [2.717, 7.855, 23.993]]}, "work_of_adhesion_is_capped": "The calculated work to part is larger than the metal's own work of cohesion, so the work of adhesion is the latter. The work to part is the interface's, and a margin of under about 0.1 J/m² doesn't settle which would break first.", "notes_on_the_results": {"warnings": ["The first layer's atoms have moved sideways against one another by 0.6 Å in rms, so that layer has turned or rearranged under the rest of the film, and the results are for that structure. In PET-MAD this placing takes 3.16 J/m² to part, against a median of 3.08 for all 16."]}, "run_times": ["search of a film's placings with PET-MAD (136 atoms): 178 s on 16 vCPUs (AMD EPYC).", "r²SCAN+rVV10 relaxation of a slab, 6 runs (64 to 136 atoms): 46 to 1,842 s each on 16 vCPUs (AMD EPYC, Intel Xeon)."]}